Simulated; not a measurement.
{"formula": "Na3BaSr2Sb2As", "space_group": "Amm2", "property": "orbital make-up of the electronic states", "method": {"name": "r²SCAN+rVV10, with Löwdin's projections of the states", "program": "our DFT code", "known_error": "In our tests on 61 crystals, our DFT code and VASP agreed within 0.05 eV on a centre and 1 point on a share nine times in ten, but another choice of orbitals often changes a share by 10 to 60% of itself, and typically moves a centre by 0.1 eV, or by 0.3 for an early metal's d and 0.7 for a metal's p."}, "notes": ["Our DFT code projects the states on free atoms' orbitals, made orthogonal by Löwdin's method, and our own script averages over energy, so counts and shares are approximate.", "A shell's centre is the mean energy of the middle 80% of its filled states, over all its element's atoms, and its marks are the means around their 10% and 90% points. Its count includes its share of the bonds, so a formally empty shell has one too.", "Energies are from the valence-band top, and states are counted down to −17 eV. A shell may have gaps between its marks, so its centre is a mean and needn't be a level. Weight in a distant band can pull a mark far out, and the centre too.", "The shares of the highest filled and the lowest empty state are means over any states that are degenerate with them. Those within 0.3 eV can differ, since a flatter band nearby can outweigh that state.", "The rest of the states lies in shells that aren't named, such as most elements' outer s, or in no orbital, as between the atoms. Most metals' empty p shells aren't projected on, so their neighbours' counts and shares take in part of that weight.", "The empty d shells of Ba and Sr are projected on for the shares, and not for the counts.", "The d shells of Ba and Sr are wide enough to take in part of the neighbours' states, so their weight in the filled states can be too high.", "These states are calculated without spin–orbit coupling, which would split Ba 5p and Sb 5p.", "The remaining notes are on the crystal's structure and ground state.", "The gap in r²SCAN+rVV10 is typically 20 to 30% too narrow, by our tests."], "structure": {"cell": {"a": 4.828, "b": 14.314, "c": 8.109}, "sites": [["Na", "2a", 0, 0, 0], ["Na", "4d", 0, 0.1173, 0.3503], ["Ba", "2b", 0.5, 0, 0.6416], ["Sr", "4e", 0.5, 0.2006, 0.0358], ["Sb", "4d", 0, 0.1715, 0.7377], ["As", "2b", 0.5, 0, 0.2261]], "relaxed_in": "r²SCAN+rVV10", "starting_structure": "a calculated one from the Open Quantum Materials Database"}, "values": {"filled_shells": {"Ba 5p": {"electrons_per_atom": 6.0, "centre_eV": -13.34, "lower_mark_eV": -13.4, "upper_mark_eV": -13.2}, "Sb 5s": {"electrons_per_atom": 1.8, "centre_eV": -7.92, "lower_mark_eV": -8.2, "upper_mark_eV": -7.4}, "Sb 5p": {"electrons_per_atom": 4.9, "centre_eV": -1.04, "lower_mark_eV": -2.1, "upper_mark_eV": -0.4}, "As 4s": {"electrons_per_atom": 1.8, "centre_eV": -9.25, "lower_mark_eV": -9.3, "upper_mark_eV": -9.0}, "As 4p": {"electrons_per_atom": 4.8, "centre_eV": -1.14, "lower_mark_eV": -2.1, "upper_mark_eV": -0.6}}, "shares_within_0.3_eV_of_the_valence_band_top_percent": {"Sb 5p": 74, "Sr 4d": 11, "As 4p": 7, "Ba 5d": 4, "the rest": 4}, "shares_within_0.3_eV_of_the_conduction_band_bottom_percent": {"Ba 5d": 44, "Sr 4d": 39, "Sb 5p": 2, "As 4p": 1, "As 4s": 1, "Sb 5s": 1, "the rest": 13}, "shares_of_the_highest_filled_state_percent": {"Sb 5p": 87, "Sr 4d": 6, "Ba 5d": 3, "As 4p": 2, "the rest": 3}, "shares_of_the_lowest_empty_state_percent": {"Sr 4d": 42, "Ba 5d": 34, "As 4s": 4, "Sb 5s": 2, "the rest": 18}}, "ground_state": {"method": "r²SCAN+rVV10", "program": "our DFT code", "energy_above_hull_meV_per_atom": 16, "magnetic_order": "none"}, "notes_on_the_results": {"notes": ["The highest energy at which Ba 5p holds most of the states is −13.18 eV, and the next band begins 3.80 eV above that."]}, "run_times": {"this_property": ["Our DFT code, r²SCAN+rVV10 single point with density of states, 2 runs (9 atoms, 80 k-points, 768-point k-mesh for the density of states): 29 to 59 s each on 16 vCPUs.", "Of these, the runs added for the analysis of the shells (methods run: r²SCAN+rVV10) used 7.7 vCPU-minutes.", "Of these, the runs added for the analysis of the band edges (methods run: r²SCAN+rVV10) used 16 vCPU-minutes.", "A calculation may also rest on runs that weren't added for it."]}}